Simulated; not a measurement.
{"material": "Ag(111) on MgTiO₃(10−14) (ilmenite structure)", "family": "metal films on oxides and halides", "design": {"metal": "Ag(111)", "substrate": "MgTiO3(10-14)"}, "interface": "Ag(111) on MgTiO₃(10−14) (ilmenite structure)", "metal_structure": "fcc", "model": "A clean film on a clean face, at 0 K. It is strained to a common cell with at least six of its atoms to a layer, and never to a smaller one or a multiple of that, even where the two lattices match, so it usually meets the face at many different sites. The work of adhesion is the work to part them, or twice the metal's surface energy if that is less. The contact angle follows from it by the Young–Dupré equation.", "method": "r²SCAN+rVV10 with PAW at 450 eV, in the DFT code. The learned potential PET-MAD searched for the face's reconstruction and the film's placing, and DFT relaxed the lowest that it found, with the ceramic's lower half held and the film's outer layers rigid. There is no dipole correction. Each material's crystal and surface energy, and an insulator's band edges, were calculated once beforehand, and aren't among this design's timed runs.", "check_against_measurements": {"summary": "The work of adhesion was compared with published wetting, mostly read at second hand (Harding 1970, Ogino 1973, Li 1992, Gladkikh 2015, and others). Nearly all is of liquid drops, whose works were divided by 0.78, the median ratio of the liquids' measured tensions to the calculated surface energies. On 46 pairs, changes were 0.73 J/m² off, against 0.84 for predicting none, but changes of substrate alone were no better than predicting none, and Fe, Co and Ni on silica came out about 1 J/m² too low. So the least change is supported only for a change of metal. A single contact angle, fitted to all pairs, does better, at 0.60. Pairs that reacted in the laboratory were left out, though some are allowed here, such as Ti on MgO. The angle was not scored, and the height and the barrier are unchecked. Three pairs that were found later, on Y₂O₃ and BaTiO₃, were missed by 0.4 to 0.6 J/m², and leave those figures nearly as they are. Only 16 of the listed crystals were compared, so the rest are unchecked, as are films of Sb, Bi and compounds.", "properties": {"work of adhesion": {"bar": "missed, with an error in a change of 0.73 J/m² where at most 0.45 was allowed, and 73% of signs right where 80% were needed", "least_change_taken_as_resolved": "0.8 J/m²"}}, "failed": {"a work of adhesion's change between two substrates": "an error in a change of 0.68 J/m², against a bar of 0.45 and 0.60 for predicting no change"}}, "warnings": ["There is no Hubbard U, and no spin unless the metal is a magnet, so electrons that pass to the oxide's cations are poorly described."], "work_of_adhesion_J_per_m2": 0.69, "work_to_part_J_per_m2": 0.69, "work_to_part_before_sides_relax_J_per_m2": 0.79, "work_to_part_by_PET_MAD_J_per_m2": 0.38, "given_back_as_sides_relax_J_per_m2": {"film": 0.02, "ceramic": 0.08}, "contact_angle_degrees": 116, "metal_surface_energy_J_per_m2": 1.24, "ceramic_surface_energy_mean_of_both_faces_J_per_m2": 1.35, "first_layer_above_highest_ceramic_atom_angstrom": 1.98, "first_layer_to_nearest_ceramic_atom": {"Ag–O": {"least_angstrom": 2.22, "mean_angstrom": 2.87, "film_atoms": 10, "film_atoms_near_the_least": 2, "near_means_within_angstrom": 0.35}, "Ag–Mg": {"least_angstrom": 3.2, "mean_angstrom": 3.72, "film_atoms": 10, "film_atoms_near_the_least": 4, "near_means_within_angstrom": 0.35}, "Ag–Ti": {"least_angstrom": 3.32, "mean_angstrom": 3.7, "film_atoms": 10, "film_atoms_near_the_least": 6, "near_means_within_angstrom": 0.35}}, "in_the_top_angstrom_of_a_cell_of_the_bare_face": "3 O and 1 Ti", "area_angstrom2": 74.9, "film_principal_strains": [0.031, 0.0104], "angle_as_laid_between_film_shortest_in_plane_bond_and_face_shortest_repeat_degrees": 30.5, "k_mesh": [5, 2, 1], "electron_barrier_with_HSE06_edges_eV": 1.23, "ceramic_HSE06_gap_on_its_mesh_eV": 5.34, "barrier_range_over_the_middle_atoms_eV": 0.17, "barrier_definition": "The bulk's HSE06 conduction edge, lined up on the electrostatic potential at the slab's middle atoms, less the slab's r²SCAN+rVV10 Fermi level. The range is the span of those atoms' line-ups. That span is between single sites of a thin, relaxed slab, and isn't the mean's error. In 173 test designs the innermost atoms alone moved the mean by at most about 0.25 eV.", "bulk_HSE06_and_r2SCAN_edges_seconds_on_16_CPUs": 20, "crystals": ["MgTiO₃ is indexed in R-3, with a = 5.043 Å, c = 13.833 Å, as DFT relaxed it. It started from the Crystallography Open Database's entry 9003758, which PET-MAD relaxed first."], "structure_relaxed_by_PET_MAD": {"cell_angstrom": [[2.833, 4.172, 0.0], [-12.291, 8.345, 0.0], [0.0, 0.0, 30.595]], "elements": ["O", "O", "O", "O", "O", "O", "Mg", "Mg", "Ti", "Ti", "Ti", "Ti", "Mg", "Mg", "O", "O", "O", "O", "O", "O", "O", "O", "O", "O", "O", "O", "Mg", "Mg", "Ti", "Ti", "Ti", "Ti", "Mg", "Mg", "O", "O", "O", "O", "O", "O", "O", "O", "O", "O", "O", "O", "Mg", "Mg", "Ti", "Ti", "Ti", "Ti", "Mg", "Mg", "O", "O", "O", "O", "O", "O", "O", "O", "O", "O", "O", "O", "Mg", "Mg", "Ti", "Ti", "Ti", "Ti", "Mg", "Mg", "O", "O", "O", "O", "O", "O", "Ag", "Ag", "Ag", "Ag", "Ag", "Ag", "Ag", "Ag", "Ag", "Ag", "Ag", "Ag", "Ag", "Ag", "Ag", "Ag", "Ag", "Ag", "Ag", "Ag", "Ag", "Ag", "Ag", "Ag", "Ag", "Ag", "Ag", "Ag", "Ag", "Ag", "Ag", "Ag", "Ag", "Ag", "Ag", "Ag", "Ag", "Ag", "Ag", "Ag"], "positions_angstrom": [[-0.934, 2.451, 5.5], [-7.08, 6.624, 5.5], [-3.63, 3.218, 6.184], [-9.776, 7.39, 6.184], [1.459, 4.124, 6.15], [-4.686, 8.296, 6.15], [-5.586, 3.898, 6.618], [-11.731, 8.07, 6.618], [-2.428, 1.843, 6.478], [-8.574, 6.015, 6.478], [0.164, 3.041, 6.797], [-5.982, 7.214, 6.797], [-2.908, 4.89, 7.056], [-9.054, 9.063, 7.056], [-0.916, 4.713, 7.119], [-7.061, 8.885, 7.119], [-4.874, 5.633, 7.176], [-11.02, 9.806, 7.176], [-1.518, 2.239, 8.0], [-7.664, 6.412, 8.0], [-2.752, 6.767, 8.139], [-8.897, 10.94, 8.139], [0.715, 3.43, 8.873], [-5.43, 7.602, 8.873], [-3.309, 4.28, 8.94], [-9.455, 8.452, 8.94], [-1.298, 3.95, 9.203], [-7.443, 8.123, 9.203], [-4.438, 6.082, 9.178], [-10.583, 10.254, 9.178], [-1.737, 7.272, 9.631], [-7.882, 11.445, 9.631], [-1.51, 1.04, 9.638], [-7.656, 5.212, 9.638], [-5.668, 4.873, 9.895], [-11.813, 9.045, 9.895], [-0.72, 5.748, 9.95], [-6.866, 9.921, 9.95], [-3.394, 6.539, 10.678], [-9.54, 10.712, 10.678], [-1.357, 2.782, 10.856], [-7.502, 6.955, 10.856], [-4.027, 3.562, 11.608], [-10.174, 7.733, 11.611], [0.912, 4.449, 11.648], [-5.235, 8.623, 11.648], [-3.241, 8.29, 11.866], [-9.386, 12.46, 11.868], [-3.016, 2.039, 11.911], [-9.163, 6.21, 11.915], [-0.332, 3.25, 12.341], [-6.482, 7.427, 12.342], [-3.437, 5.367, 12.312], [-9.585, 9.538, 12.318], [-1.435, 5.022, 12.619], [-7.582, 9.193, 12.624], [0.675, 1.725, 12.683], [-5.468, 5.9, 12.684], [-1.998, 2.53, 13.428], [-8.14, 6.701, 13.431], [-3.237, 7.091, 13.523], [-9.394, 11.263, 13.53], [0.134, 3.689, 14.386], [-6.006, 7.87, 14.385], [-3.835, 4.593, 14.407], [-9.986, 8.768, 14.408], [-1.853, 4.361, 14.514], [-8.0, 8.53, 14.529], [1.199, 2.123, 14.687], [-4.94, 6.301, 14.675], [-2.294, 7.488, 15.017], [-8.452, 11.669, 15.021], [0.809, 5.436, 15.022], [-5.331, 9.616, 15.035], [-0.044, 1.007, 15.394], [-6.177, 5.188, 15.409], [-1.17, 6.068, 15.356], [-7.327, 10.253, 15.346], [-3.832, 6.862, 16.01], [-9.985, 11.028, 16.042], [-3.046, 12.597, 18.098], [-3.247, 9.658, 18.047], [-5.404, 14.23, 18.026], [-5.63, 11.341, 17.988], [-7.948, 15.98, 18.095], [-8.067, 13.01, 18.139], [-10.362, 17.605, 17.995], [-10.591, 14.716, 18.037], [-12.837, 19.232, 18.195], [-12.984, 16.328, 18.099], [-4.884, 9.819, 20.397], [-2.255, 11.065, 20.414], [-7.336, 11.476, 20.39], [-4.718, 12.74, 20.409], [-9.798, 13.175, 20.398], [-7.133, 14.432, 20.399], [-12.252, 14.814, 20.412], [-9.602, 16.083, 20.38], [-14.71, 16.509, 20.393], [-12.046, 17.744, 20.418], [-3.927, 11.222, 22.742], [-4.114, 8.302, 22.742], [-6.385, 12.891, 22.742], [-6.572, 9.971, 22.742], [-8.843, 14.56, 22.742], [-9.03, 11.64, 22.742], [-11.301, 16.229, 22.742], [-11.489, 13.309, 22.742], [-13.76, 17.898, 22.742], [-13.947, 14.978, 22.742], [-2.982, 12.613, 25.095], [-3.17, 9.692, 25.095], [-5.441, 14.282, 25.095], [-5.628, 11.362, 25.095], [-7.899, 15.951, 25.095], [-8.086, 13.03, 25.095], [-10.357, 17.62, 25.095], [-10.544, 14.7, 25.095], [-12.815, 19.289, 25.095], [-13.002, 16.368, 25.095]]}, "structure_relaxed_by_DFT": {"cell_angstrom": [[2.833, 4.172, 0.0], [-12.291, 8.345, 0.0], [0.0, 0.0, 30.595]], "elements": ["O", "O", "O", "O", "O", "O", "Mg", "Mg", "Ti", "Ti", "Ti", "Ti", "Mg", "Mg", "O", "O", "O", "O", "O", "O", "O", "O", "O", "O", "O", "O", "Mg", "Mg", "Ti", "Ti", "Ti", "Ti", "Mg", "Mg", "O", "O", "O", "O", "O", "O", "O", "O", "O", "O", "O", "O", "Mg", "Mg", "Ti", "Ti", "Ti", "Ti", "Mg", "Mg", "O", "O", "O", "O", "O", "O", "O", "O", "O", "O", "O", "O", "Mg", "Mg", "Ti", "Ti", "Ti", "Ti", "Mg", "Mg", "O", "O", "O", "O", "O", "O", "Ag", "Ag", "Ag", "Ag", "Ag", "Ag", "Ag", "Ag", "Ag", "Ag", "Ag", "Ag", "Ag", "Ag", "Ag", "Ag", "Ag", "Ag", "Ag", "Ag", "Ag", "Ag", "Ag", "Ag", "Ag", "Ag", "Ag", "Ag", "Ag", "Ag", "Ag", "Ag", "Ag", "Ag", "Ag", "Ag", "Ag", "Ag", "Ag", "Ag"], "positions_angstrom": [[-0.934, 2.451, 5.5], [-7.08, 6.624, 5.5], [-3.63, 3.218, 6.184], [-9.776, 7.39, 6.184], [1.459, 4.124, 6.15], [-4.686, 8.296, 6.15], [-5.586, 3.898, 6.618], [-11.731, 8.07, 6.618], [-2.428, 1.843, 6.478], [-8.574, 6.015, 6.478], [0.164, 3.041, 6.797], [-5.982, 7.214, 6.797], [-2.908, 4.89, 7.056], [-9.054, 9.063, 7.056], [-0.916, 4.713, 7.119], [-7.061, 8.885, 7.119], [-4.874, 5.633, 7.176], [-11.02, 9.806, 7.176], [-1.518, 2.239, 8.0], [-7.664, 6.412, 8.0], [-2.752, 6.767, 8.139], [-8.897, 10.94, 8.139], [0.715, 3.43, 8.873], [-5.43, 7.602, 8.873], [-3.309, 4.28, 8.94], [-9.455, 8.452, 8.94], [-1.298, 3.95, 9.203], [-7.443, 8.123, 9.203], [-4.438, 6.082, 9.178], [-10.583, 10.254, 9.178], [-1.737, 7.272, 9.631], [-7.882, 11.445, 9.631], [-1.51, 1.04, 9.638], [-7.656, 5.212, 9.638], [-5.668, 4.873, 9.895], [-11.813, 9.045, 9.895], [-0.72, 5.748, 9.95], [-6.866, 9.921, 9.95], [-3.394, 6.539, 10.678], [-9.54, 10.712, 10.678], [-1.357, 2.782, 10.856], [-7.502, 6.955, 10.856], [-4.024, 3.567, 11.585], [-10.171, 7.738, 11.588], [0.914, 4.45, 11.627], [-5.233, 8.624, 11.626], [-3.241, 8.293, 11.882], [-9.387, 12.462, 11.887], [-3.008, 2.043, 11.92], [-9.154, 6.216, 11.924], [-0.324, 3.258, 12.349], [-6.473, 7.436, 12.348], [-3.429, 5.363, 12.322], [-9.579, 9.536, 12.326], [-1.432, 5.026, 12.611], [-7.581, 9.199, 12.612], [0.68, 1.73, 12.654], [-5.465, 5.905, 12.652], [-1.993, 2.528, 13.418], [-8.139, 6.699, 13.422], [-3.232, 7.098, 13.506], [-9.389, 11.269, 13.518], [0.149, 3.697, 14.353], [-5.995, 7.879, 14.349], [-3.83, 4.603, 14.359], [-9.981, 8.773, 14.361], [-1.848, 4.369, 14.53], [-7.994, 8.542, 14.536], [1.216, 2.118, 14.667], [-4.926, 6.299, 14.649], [-2.291, 7.5, 15.012], [-8.444, 11.677, 15.021], [0.815, 5.439, 15.037], [-5.327, 9.619, 15.056], [-0.031, 1.011, 15.376], [-6.164, 5.194, 15.39], [-1.167, 6.085, 15.325], [-7.323, 10.262, 15.326], [-3.833, 6.871, 15.978], [-9.974, 11.015, 16.018], [-3.058, 12.577, 18.025], [-3.258, 9.644, 17.974], [-5.42, 14.217, 17.965], [-5.642, 11.321, 17.923], [-7.954, 15.998, 18.038], [-8.069, 12.99, 18.049], [-10.363, 17.604, 17.934], [-10.59, 14.727, 17.967], [-12.82, 19.226, 18.142], [-12.985, 16.332, 18.014], [-4.892, 9.812, 20.303], [-2.265, 11.065, 20.326], [-7.34, 11.471, 20.301], [-4.72, 12.738, 20.322], [-9.79, 13.187, 20.306], [-7.136, 14.43, 20.302], [-12.255, 14.814, 20.32], [-9.602, 16.088, 20.304], [-14.7, 16.513, 20.306], [-12.039, 17.741, 20.336], [-3.923, 11.232, 22.627], [-4.11, 8.312, 22.627], [-6.381, 12.901, 22.627], [-6.569, 9.981, 22.627], [-8.839, 14.57, 22.627], [-9.027, 11.65, 22.627], [-11.298, 16.239, 22.627], [-11.485, 13.318, 22.627], [-13.756, 17.908, 22.627], [-13.943, 14.988, 22.627], [-2.979, 12.623, 24.98], [-3.166, 9.702, 24.98], [-5.437, 14.292, 24.98], [-5.624, 11.371, 24.98], [-7.895, 15.961, 24.98], [-8.082, 13.04, 24.98], [-10.353, 17.63, 24.98], [-10.54, 14.709, 24.98], [-12.811, 19.299, 24.98], [-12.999, 16.378, 24.98]]}, "run_times": ["search of a film's placings with PET-MAD (120 atoms): 122 s on 16 vCPUs (AMD EPYC).", "r²SCAN+rVV10 relaxation of a slab, 5 runs (40 to 120 atoms): 43 to 575 s each on 16 vCPUs (AMD EPYC, Intel Xeon).", "r²SCAN+rVV10 levels of a slab (120 atoms): 115 s on 16 vCPUs (AMD EPYC)."]}